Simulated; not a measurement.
{"formula": "Ca2La2PdPt2", "space_group": "C2/m", "property": "Bader charges", "method": {"name": "r²SCAN, with Bader's analysis of the density", "program": "our DFT code", "known_error": "In our tests on over 100 crystals, our DFT code's and VASP's mean charges of an element differed by 0.01 e in the median, and by about 0.3 e at most, in perchlorates, where our DFT code's match a calculation with all the electrons."}, "notes": ["A Bader charge is not an oxidation state: in a salt it's usually smaller, and in an alloy it also counts how the atoms share the space.", "Our own script averages the atoms' charges, and gives any maximum of the density on a bond between two like atoms of a non-metal or metalloid to those atoms.", "Electrons between the atoms, as in an electride, count as an atom's unless the density has a maximum there.", "The values leave out spin–orbit coupling."], "structure": {"cell": {"a": 14.548, "b": 3.905, "c": 7.87, "beta": 116.39}, "sites": [["Ca", "4i", 0.2183, 0, 0.287], ["La", "4i", 0.4663, 0, 0.2466], ["Pd", "2a", 0, 0, 0], ["Pt", "4i", 0.1101, 0, 0.5418]], "relaxed_in": "r²SCAN", "starting_structure": "a calculated one from the Alexandria database"}, "values": {"mean_charges_e": {"Ca": 1.32, "La": 1.42, "Pd": -1.72, "Pt": -1.88}, "mean_basin_volumes_Å3": {"Ca": 17.4, "La": 25.2, "Pd": 38.5, "Pt": 38.3}}, "ground_state": {"method": "r²SCAN", "program": "our DFT code", "energy_above_hull_meV_per_atom": 82, "magnetic_order": "none"}, "run_times": {"this_property": ["Our DFT code, r²SCAN single point with Bader charges (7 atoms, 525 k-points): 15 s on 16 vCPUs (AMD EPYC)."]}}